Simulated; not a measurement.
{"formula": "Ta2FeNi", "space_group": "Amm2", "property": "magnetic ground state among collinear orders", "method": {"name": "r²SCAN", "program": "dft", "known_error": "On metals of V to Ni other than oxides and halides in our tests, it told rightly whether a magnet has a net moment or is an antiferromagnet in 82 of 96, made strong magnets' net moments 14% too large on average, and gave moments to 13 of 22 that have no magnetic order. Its competing phases and elements may have used any of our builds. Put on one zero, their energies agreed within 0.13 meV per atom in nine of ten, but about one magnetic run in fifty ended in another state."}, "notes": ["The values leave out spin–orbit coupling.", "r²SCAN puts the magnetic metals Cr, Fe and Co too low in energy beside many of their compounds, so one that has been made can seem unstable, most of all where that element is among its competing phases."], "caution": "Some of these results are doubtful; see the notes after them.", "structure": {"cell": {"a": 4.026, "b": 2.972, "c": 9.496}, "sites": [["Ta", "2a", 0, 0, 0], ["Ta", "2b", 0.5, 0, 0.2884], ["Fe", "2a", 0, 0, 0.7386], ["Ni", "2b", 0.5, 0, 0.5625]], "relaxed_in": "r²SCAN", "starting_structure": "a calculated one from the Alexandria database"}, "values": {"magnetic_order": "none", "kind_of_order_is_decided_in_this_method": true, "net_moment_μB_per_formula_unit": 0.0, "list_of_orders": [{"order": "parallel spins on Fe (0.6 μB on Fe)", "energy_meV_per_magnetic_atom": 0}, {"order": "spins opposed in none of the Fe–Fe pairs at 3.01 Å, all at 3.99 Å and all at 4.97 Å (0.7 μB on Fe)", "energy_meV_per_magnetic_atom": 0.3}, {"order": "spins opposed in none of the Fe–Fe pairs at 3.01 Å, none at 3.99 Å and all at 4.97 Å (0.6 μB on Fe)", "energy_meV_per_magnetic_atom": 1.4}, {"order": "spins opposed in all of the Fe–Fe pairs at 3.01 Å, none at 3.99 Å and half at 4.97 Å (0.6 μB on Fe)", "energy_meV_per_magnetic_atom": 2.1}]}, "ground_state": {"method": "r²SCAN", "program": "dft", "energy_above_hull_meV_per_atom": 124}, "notes_on_the_results": {"notes": ["By their coarse meshes of k-points, the list's energies can be several meV off.", "This is the lowest state found from 14 collinear starts. The list's distances and energies, per Fe, are from rougher runs with fewer k-points, on the structure relaxed from parallel spins. With the two compared states relaxed and with the full k-points, this state lies 4.3 meV per Fe below the state whose large Fe spins are parallel. The list leaves out further states, from +2.4 up."]}}